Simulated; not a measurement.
{"subject": "Segregation of Bi to the coincidence interface of Cu(111) with Al-terminated α-Al2O3(0001)", "series": ["Guests at the coincidence interface of Cu(111) with Al-terminated α-Al2O3(0001), in which the guest changes", "Bi at the interfaces of Cu (fcc), in which the other material or the faces that meet changes"], "method": "Plane-wave PAW r²SCAN in our DFT code, at a cutoff of 540 eV, with no spin–orbit coupling, zero-point energy or entropy. The periodic cell has 175 sites and one guest for every 0.72 nm² of the interface, 9.1 Å from its images. Its size is fixed, and its second interface, whose atoms are held, is 15.0 Å away across the Cu. The learned potential PET-MAD proposed forms at the interface from 23 starts. r²SCAN relaxed 7 of those forms, mostly the likeliest to be lowest. The perfect crystal, in a cell of 108 sites, was searched likewise. The starts had the guest both on sites and in holes, and an atom that it replaces goes to the perfect crystal. A guest beside a vacancy wasn't tried, and a large one may lie lower there. Nor was it tried on the sites of the Al2O3 or inside that, where it may lie lower. Relaxations ran to 0.015 eV/Å, looser than the program's default, on 6 k-points with a Gaussian smearing of 0.25 eV. Each energy is a single point on 33 k-points, at a smearing of 0.15 eV, with a search for lower electronic states, extrapolated to no smearing. In those the program solves a few k-points and interpolates to the rest, which isn't its default, and the search's trials take a coarser mesh. The other cells' meshes are about as dense. The other methods are such single points on r²SCAN's lowest structures, scaled to their own volume of Cu: PBEsol (510 eV, lengths × 0.9964) and RPBE (510 eV, lengths × 1.0269). Neighbours are an element's atoms up to 1.25 times as far as its nearest. A segregation energy is a form's energy less that of the guest's lowest form in the perfect crystal, so a negative one means that the interface binds it. Whether the guest would dissolve or precipitate isn't tested.", "known_errors": "In our tests on 6 cases at interfaces, twice the area moved the lowest segregation energy by 0.04 eV on average (8% of the mean size, and at most 0.11 eV), and the change in the work of separation by 0.07 eV on average (8% of the mean size, and at most 0.18 eV). Harder searches on other potentials found a form over 0.05 eV lower, in the bulk or at the interface, in none of 20 random cases, and on the faces in 4 of 20. None of those tests had a compound wire or SiO2. ", "lab_check": "Too few measurements could be compared to pass or fail our segregation energies at interfaces. Against the only one, a loosely measured enthalpy at Al's interface with Al₂O₃, r²SCAN bound the guest too weakly, by 57% of the measured size.", "clean_interface": {"method": "r²SCAN", "surface_cells_of_wire_and_partner": [13, 4], "angle_between_their_shortest_lattice_vectors_deg": 13.9, "wire_strain_percent": 0, "partner_principal_strains_percent": [-4.2, -4.2], "wire_thickness_A": 15.0, "partner_thickness_A": 10.1, "wire_atoms_in_a_full_layer": 13, "wire_atoms_added_at_the_interface": 4, "wires_outer_layers": [{"atoms": 4, "spacing_from_the_partners_first_layer_A": 0.79}, {"atoms": 13, "spacing_from_the_partners_first_layer_A": 2.64}], "pairs_across_the_interface": {"Cu-Al": {"shortest_A": 2.63, "within_3.04_A": {"pairs_per_nm2": 30.6, "mean_A": 2.77}}, "Cu-O": {"shortest_A": 2.0, "within_2.38_A": {"pairs_per_nm2": 16.7, "mean_A": 2.08}}}, "work_of_separation_J_m2": 1.68, "parted_face": "The faces keep the interface's own arrangement or number of atoms, so they aren't both perfect.", "work_of_adhesion_against_a_perfect_face_J_m2": 1.05, "work_of_parting_one_layer_within_the_wire_J_m2": 2.94, "found_by": "learned potentials' searches over translations and the number of the wire's atoms, with the lowest forms relaxed in r²SCAN. The orientation and termination were chosen, and the interface was kept sharp.", "works_between_the_materials": "They're of this form in a slab with the oxide's far face bare, since a second interface raises them."}, "in_the_perfect_crystal": [{"form": "in place of Cu", "r²SCAN": {"site_without_the_guest": {"neighbours": "12 Cu at a mean 2.53 Å", "Voronoi_volume_A3": 11.4}, "guest_to_neighbours_A": {"Cu": [2.66, 2.66, 2.66, 2.66, 2.67, 2.67, 2.67, 2.67, 2.67, 2.67, 2.67, 2.67]}, "guest_Voronoi_volume_A3": 13.4, "largest_move_of_the_host_A": 0.14, "guest_Bader_charge_e": 0.14}}], "at_the_interface": [{"form": "in place of Cu, 1.5 Å from the plane (the roomiest site)", "such_places_per_nm2": 1.39, "r²SCAN": {"site_without_the_guest": {"neighbours": "9 Cu at a mean 2.55 Å", "Voronoi_volume_A3": 14.7}, "guest_off_that_site_A": 0.38, "guest_to_neighbours_A": {"Cu": [2.69, 2.69, 2.69, 2.7, 2.71, 2.71, 2.96, 2.96, 2.97, 3.08, 3.08, 3.1], "O": [3.27, 3.28, 3.28], "Al": [3.46, 3.47, 3.47, 3.84]}, "guest_Voronoi_volume_A3": 16.5, "largest_move_of_the_host_A": 0.14, "guest_Bader_charge_e": 0.29, "segregation_energy_eV": -1.48}}, {"form": "in place of Cu, 0.9 Å from the plane", "such_places_per_nm2": 4.17, "r²SCAN": {"site_without_the_guest": {"neighbours": "10 Cu at a mean 2.48 Å", "Voronoi_volume_A3": 11.8}, "guest_off_that_site_A": 0.84, "guest_to_neighbours_A": {"Cu": [2.68, 2.69, 2.7, 2.71, 2.71, 2.71, 2.98, 3.02, 3.07, 3.27], "O": [2.94, 3.22, 3.28], "Al": [3.08, 3.43, 3.64]}, "guest_Voronoi_volume_A3": 16.8, "largest_move_of_the_host_A": 2.37, "guest_Bader_charge_e": 0.25, "segregation_energy_eV": -1.38}}, {"form": "in place of Cu, 1.4 Å from the plane", "such_places_per_nm2": 4.17, "r²SCAN": {"site_without_the_guest": {"neighbours": "10 Cu at a mean 2.56 Å, 1 Al at a mean 2.92 Å and 3 O at a mean 3.74 Å", "Voronoi_volume_A3": 13.3}, "guest_to_neighbours_A": {"Cu": [2.64, 2.65, 2.67, 2.68, 2.73, 2.74, 2.84, 2.88, 2.89, 2.92, 3.0], "Al": [2.9], "O": [3.12, 3.58, 3.8]}, "guest_Voronoi_volume_A3": 15.9, "largest_move_of_the_host_A": 0.56, "guest_Bader_charge_e": -0.06, "segregation_energy_eV": -1.06}}, {"form": "in place of Cu, 1.6 Å from the plane", "such_places_per_nm2": 4.17, "r²SCAN": {"site_without_the_guest": {"neighbours": "10 Cu at a mean 2.51 Å and 2 Al at a mean 3.52 Å", "Voronoi_volume_A3": 12.9}, "guest_off_that_site_A": 0.53, "guest_to_neighbours_A": {"Cu": [2.63, 2.63, 2.64, 2.66, 2.68, 2.72, 2.76, 2.83, 2.85, 2.97], "Al": [3.08, 3.64], "O": [3.27, 3.31, 3.67, 3.9]}, "guest_Voronoi_volume_A3": 15.9, "largest_move_of_the_host_A": 0.49, "guest_Bader_charge_e": 0.11, "segregation_energy_eV": -1.04}}, {"form": "in place of Cu, 1.5 Å from the plane", "such_places_per_nm2": 4.17, "r²SCAN": {"site_without_the_guest": {"neighbours": "10 Cu at a mean 2.55 Å and 1 Al at a mean 2.68 Å", "Voronoi_volume_A3": 12.6}, "guest_to_neighbours_A": {"Cu": [2.67, 2.68, 2.68, 2.69, 2.69, 2.7, 2.81, 2.82, 2.86, 2.86, 3.3], "Al": [2.75], "O": [3.38, 3.5, 3.78, 3.98]}, "guest_Voronoi_volume_A3": 15.7, "largest_move_of_the_host_A": 0.44, "guest_Bader_charge_e": -0.2, "segregation_energy_eV": -1.02}}, {"form": "on a site of Cu, whose atom it has pushed into a hole, 1.5 Å from the plane", "such_places_per_nm2": 1.39, "r²SCAN": {"site_without_the_guest": {"neighbours": "9 Cu at a mean 2.55 Å", "Voronoi_volume_A3": 14.7}, "guest_off_that_site_A": 0.34, "guest_to_neighbours_A": {"Cu": [2.68, 2.68, 2.69, 2.7, 2.72, 2.75, 2.95, 2.95, 2.96, 3.1, 3.11, 3.14], "O": [3.3, 3.31, 3.32], "Al": [3.47, 3.47, 3.49, 3.88]}, "guest_Voronoi_volume_A3": 16.7, "largest_move_of_the_host_but_for_the_pushed_atom_A": 0.27, "guest_Bader_charge_e": 0.26, "segregation_energy_eV": -0.93}}, {"form": "in place of Cu, 0.3 Å from the plane, towards the Al2O3 (the tightest site)", "such_places_per_nm2": 1.39, "r²SCAN": {"site_without_the_guest": {"neighbours": "3 O at a mean 2.07 Å, 3 Cu at a mean 2.39 Å and 4 Al at a mean 2.75 Å", "Voronoi_volume_A3": 11.4}, "guest_off_that_site_A": 0.32, "guest_to_neighbours_A": {"O": [2.37, 2.37, 2.37], "Cu": [2.51, 2.52, 2.52], "Al": [2.94, 2.95, 2.95, 3.15]}, "guest_Voronoi_volume_A3": 14.8, "largest_move_of_the_host_A": 0.38, "guest_Bader_charge_e": 0.71, "segregation_energy_eV": 0.34}}], "lowest_form": {"segregation_energy_eV": {"r²SCAN": -1.48, "PBEsol": -1.49, "RPBE": -1.34}, "agreement": "The methods agree on the sign. In r²SCAN, PBEsol and RPBE the interface binds the guest. They span 0.15 eV, or 10% of the largest.", "second_code": "On the same structures and the relaxations' k-points, VASP's r²SCAN differs from our DFT code's by -0.002 eV, or 0.1% of the value."}, "cohesion": {"method": "The cell is parted between its two materials by 13 Å of vacuum, with a dipole correction, and relaxed. The change in the work of separation is the guest's energy on the faces less that in its lowest form at the interface (Rice and Wang's measure), so a positive one strengthens it and a negative one embrittles it. This is ideal brittle parting, with no plasticity, and it matters only as far as the guest gathers there. r²SCAN relaxed 5 of the potential's forms on the faces. The two materials stay joined at the cell's second interface.", "lab_check": "This sort missed its lab check, of the sign of a guest's effect on adhesion. With the guest in the lowest form that counted on either face, r²SCAN (in some cases r²SCAN+rVV10) had the right sign in 12 of 13 cases where it lowers a measured adhesion, and in 6 of 11 where it raises one (3 of 11 before we found values on oxides' faces unsound, and stopped counting them). With the guest kept on the wire's face those were 9 of 13 and 9 of 11. Most of the measurements are loose, and a bare face can be far more reactive than a real one.", "doubts": ["Some of these results are doubtful; see the notes after them."], "with_the_guest_on_the_face_of_the_wire": {"form": "added, 0.4 Å beyond the outermost plane of the face of Cu, which is only of adatoms", "r²SCAN": {"guest_to_neighbours_A": {"Cu": [2.8, 2.8, 2.8, 2.8, 2.8, 2.81]}, "largest_move_of_the_host_A": 0.43, "guest_Bader_charge_e": 0.0, "change_in_work_function_eV": 0.19, "segregation_energy_eV": -3.5}, "change_in_work_of_separation_eV_per_guest": {"r²SCAN": -2.02, "PBEsol": -1.83, "RPBE": -1.46}, "at_this_coverage": {"r²SCAN": {"J_m2": -0.45, "percent_of_the_clean_work": -26.8}}, "agreement": "The methods agree on the sign. In r²SCAN, PBEsol and RPBE it lowers the work of this parting, which may not be the easiest. They span 0.56 eV, or 28% of the largest."}, "with_the_guest_on_the_face_of_the_other_material": "No value is given. In this cell a guest there can trade electrons with the wire, through the second interface, which it couldn't once they were parted. ", "notes_on_the_results": {"doubts": ["So its faces are metastable, and the value of a guest that disturbs them is unsure by up to about 0.6 eV."]}}, "structure": {"about": "The lowest form at the interface, relaxed in r²SCAN, in Å, from the guest outwards. The interface is normal to z.", "cell": [[8.849, 2.19, 0.0], [-6.321, 6.569, 0.0], [0.0, 0.0, 25.072]], "atoms": "Bi 0.00 0.00 0.00; Cu 2.66 0.02 -0.38; Cu -1.32 -2.31 -0.38; Cu -1.34 2.30 -0.38; Cu -2.62 -0.07 -0.67; Cu 1.24 2.31 -0.68; Cu 1.38 -2.23 -0.68; Cu -1.25 0.75 -2.58; Cu -0.02 -1.46 -2.58; Cu 1.27 0.71 -2.58; Cu 0.47 -2.72 1.38; Cu -2.58 0.97 1.38; Cu 2.13 1.78 1.38; O -0.36 -1.48 2.89; O -1.10 1.08 2.89; O 1.48 0.44 2.89; Al -1.92 -1.82 2.22; Al 2.56 -0.74 2.22; Al -0.62 2.60 2.22; Al 0.01 0.01 3.84; Cu -2.51 -1.50 -2.60; Cu 2.56 -1.42 -2.60; Cu -0.04 2.93 -2.60; O -2.96 -0.61 2.85; O 2.03 -2.25 2.85; O 0.96 2.89 2.85; Cu 3.78 -2.15 -0.50; Cu -3.82 2.16 -0.40; Cu -1.25 -3.68 -2.52; Cu 3.81 0.76 -2.53; Cu -2.56 2.93 -2.52; Cu -3.81 0.74 -2.59; Cu 1.26 -3.67 -2.59; Cu 2.55 2.93 -2.59; Cu -1.27 -0.72 -4.64; Cu 0.01 1.46 -4.64; Cu 1.26 -0.73 -4.64; O 0.21 -3.94 2.93; O -3.52 1.81 2.93; Al 0.63 -2.54 4.18; Al -2.52 0.75 4.18; O 3.33 2.16 2.93; Al 1.91 1.83 4.17; O 4.10 -0.39 2.91; Cu -5.06 0.04 -0.40; Cu 5.09 -0.01 -0.50; O -1.37 -0.33 5.09; O 0.99 -1.01 5.09; O 0.40 1.37 5.09; Cu 5.06 -1.45 1.40; Cu -0.01 -2.92 -4.61; Cu -2.53 1.47 -4.61; Cu 2.53 1.46 -4.62; Al -5.05 1.47 2.19; Cu 5.06 -1.46 -2.58; Al -4.40 -1.08 3.85; Al 3.15 -3.26 3.85; Al 1.26 4.37 3.85; O -0.87 -3.01 5.10; O -2.17 2.28 5.10; O 3.06 0.77 5.10; Cu -2.52 -2.93 -4.62; Cu 2.52 -2.91 -4.64; Cu -3.78 -0.73 -4.63; Cu 3.80 -0.71 -4.63; Cu 1.26 3.65 -4.63; Cu -1.28 3.65 -4.63; O 4.63 -2.81 2.91; Al 0.01 0.01 6.45; O -3.43 -2.10 5.10; O 1.79 -3.60 5.10; O -4.02 0.28 5.10; O 3.56 -1.90 5.10; Al -1.88 -1.81 6.01; Al 2.53 -0.71 6.01; Al -0.63 2.56 6.01; Cu -6.28 2.17 -0.39; Cu 0.00 0.01 -6.69; Cu 6.29 -2.22 -0.50; Al 5.06 -1.45 4.19; Cu -5.06 1.46 -4.64; Cu -2.52 0.01 -6.69; Cu 1.26 -2.18 -6.69; Cu -1.26 -2.18 -6.69; Cu 1.27 2.19 -6.69; Cu 2.53 0.01 -6.69; Cu -1.26 2.19 -6.69; O 6.47 -1.14 2.91; O -0.50 -1.48 7.31; O -1.03 1.21 7.31; O 1.56 0.32 7.31; O -2.86 -0.77 7.31; O 2.12 -2.08 7.31; O 0.76 2.89 7.31; Al -1.26 -4.37 6.46; Al -4.42 -1.08 6.46; Al 3.17 -3.27 6.46; Al -5.05 1.47 6.00; Cu -3.79 2.20 -6.68; Cu 3.80 -2.18 -6.68; O -2.30 -3.17 7.31; O 3.92 -0.39 7.31; O -1.60 3.60 7.31; O -3.66 1.80 7.30; Cu -5.05 0.00 -6.68; Cu 5.06 0.01 -6.68; O -6.60 1.17 5.10; O 6.21 -2.52 5.10; Al 0.64 -2.54 8.35; Al -2.52 0.75 8.35; Al 1.91 1.84 8.35; Cu 0.01 -1.45 -8.75; Cu -1.26 0.73 -8.75; Cu 1.26 0.74 -8.75; Al -1.90 -1.81 8.58; Al 2.54 -0.72 8.58; Al -0.62 2.57 8.58; O -5.46 0.11 7.30; Cu -2.53 -1.46 -8.73; Cu 2.55 -1.45 -8.73; Cu 0.00 2.94 -8.73; Cu 6.32 -2.18 -6.68; Cu -6.32 2.20 -6.68; Cu 1.27 -3.63 -8.73; Cu -3.78 0.74 -8.73; Cu 2.53 2.92 -8.73; Cu -1.25 -3.64 -8.75; Cu -2.53 2.92 -8.75; Cu 3.79 0.75 -8.75; O -1.57 -0.33 9.51; O 1.09 -1.18 9.51; O 0.49 1.55 9.51; O -6.03 2.51 7.30; Al 5.06 -1.45 8.36; O -0.78 -2.82 9.53; O -2.05 2.11 9.53; O 2.85 0.74 9.53; Al -5.05 1.47 8.57; Al 0.01 0.01 10.06; Cu 5.06 -1.45 -8.75; O 1.60 -3.62 9.49; O -3.94 0.45 9.49; O 2.36 3.21 9.49; O 3.65 -1.75 9.51; Cu -1.29 -0.76 -10.78; Cu 1.32 -0.73 -10.78; Cu -0.01 1.52 -10.78; O 5.51 -0.07 9.51; Al -1.24 -4.37 10.06; Al -4.42 -1.07 10.06; Al 3.16 -3.28 10.06; Cu 0.02 -2.88 -10.82; Cu -2.51 1.45 -10.82; Cu 2.51 1.47 -10.82; Cu -3.76 -0.71 -10.78; Cu 2.52 -2.89 -10.78; Cu 1.26 3.64 -10.78; Cu -2.51 -2.92 -10.80; Cu 3.80 -0.70 -10.80; Cu -1.27 3.66 -10.80; O 6.04 -2.52 9.51; Cu -5.05 1.47 -10.74; Cu 1.28 -2.14 12.12; Cu -2.49 -0.02 12.12; Cu 1.23 2.19 12.12; Cu -1.22 -2.21 12.12; Cu 2.55 0.07 12.12; Cu -1.31 2.19 12.12; Cu 0.01 0.01 12.45; Cu 3.79 -2.16 12.27; Cu -3.81 2.24 12.33; Cu 5.09 0.01 12.27; Cu -5.00 0.02 12.33; Cu 6.32 -2.20 12.27; Cu -6.33 2.16 12.33"}, "run_times": ["relaxations with the learned potential PET-MAD, which propose the guest's sites, 3 runs (108 to 175 atoms): 131 to 396 s each on 16 vCPUs (AMD EPYC, Intel Xeon).", "r²SCAN relaxation in our DFT code, 5 runs (108 to 175 atoms): 102 to 390 s each on 8 vCPUs (AMD EPYC).", "r²SCAN single point, with a search for lower electronic states, in our DFT code, 3 runs (108 to 176 atoms): 44 to 209 s each on one H200.", "r²SCAN single point, with a search for lower electronic states, in our DFT code, 4 runs (108 to 176 atoms): 44 to 95 s each on one H100.", "PBEsol stresses of the perfect crystal, for its lattice, in our DFT code (1 atoms): 4 s on 16 vCPUs (AMD EPYC).", "PBEsol single point, with a search for lower electronic states, in our DFT code, 7 runs (108 to 176 atoms): 24 to 74 s each on one H200.", "RPBE stresses of the perfect crystal, for its lattice, in our DFT code (1 atoms): 5 s on 16 vCPUs (AMD EPYC).", "RPBE single point, with a search for lower electronic states, in our DFT code, 6 runs (108 to 176 atoms): 30 to 91 s each on one H200.", "r²SCAN relaxation in our DFT code, 11 runs (175 to 176 atoms): 150 to 253 s each on 16 vCPUs (AMD EPYC).", "r²SCAN single point, with a search for lower electronic states, in our DFT code, 8 runs (175 to 176 atoms): 712 to 1,055 s each on 16 vCPUs (AMD EPYC).", "PBEsol single point, with a search for lower electronic states, in our DFT code (175 atoms): 459 s on 16 vCPUs (AMD EPYC).", "RPBE single point, with a search for lower electronic states, in our DFT code (175 atoms): 509 s on 16 vCPUs (AMD EPYC).", "r²SCAN relaxation in our DFT code, 4 runs (175 atoms): 17 to 27 s each on one H200.", "r²SCAN relaxation in our DFT code, 4 runs (175 to 176 atoms): 18 to 41 s each on one H100.", "RPBE single point, with a search for lower electronic states, in our DFT code (175 atoms): 58 s on one H100."]}